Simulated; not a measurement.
{"material": "amorphous Ti₈₈Al₁₂ oxide", "nominal_atomic_percent": {"Al": 4.08, "O": 65.99, "Ti": 29.93}, "how_its_cells_were_made": "The learned potential PET-MAD-S 1.6 cooled 6 melts of about 100 atoms (starting temperature 2800 to 3300 K) at 61 to 72 K/ps, with its pressure corrected to DFT's, to 45% of their starting temperature, and then to 300 K in a few ps. VASP, in r²SCAN+rVV10 without spin, then relaxed each glass's atoms and volume at 0 K. Springs kept the hot anions from pairing. So fast a quench leaves more disorder than a real glass has, and the composition may really crystallise or unmix.", "cell": "Number 2 of 6. One cell's values scatter about the glass's.", "atoms_in_the_cell": {"Al": 4, "O": 66, "Ti": 30}, "structure": {"method": "A learned potential's quench, last relaxed in r²SCAN+rVV10 by our DFT code.", "cubic_cell_side_angstrom": 10.352, "positions_angstrom": {"Al": [[0.1, 8.94, 7.47], [2.02, 1.14, 8.43], [4.72, 6.07, 7.88], [2.55, 4.55, 9.89]], "O": [[5.27, 6.65, 9.52], [4.47, 9.63, 6.16], [4.9, 7.56, 1.81], [7.55, 8.41, 2.8], [8.14, 5.79, 3.26], [3.09, 2.87, 8.92], [0.39, 7.58, 8.71], [8.6, 4.67, 10.25], [5.83, 6.65, 4.64], [0.57, 1.33, 4.31], [2.47, 8.08, 1.37], [3.36, 0.12, 1.0], [1.66, 1.45, 10.18], [3.14, 2.07, 6.02], [5.05, 8.91, 3.87], [2.27, 3.62, 3.99], [3.65, 0.44, 8.13], [6.62, 8.19, 7.23], [0.82, 9.27, 5.85], [3.29, 8.3, 9.39], [0.16, 9.55, 0.51], [1.28, 9.84, 8.52], [6.92, 3.53, 4.79], [9.08, 10.06, 8.18], [5.42, 1.23, 4.53], [6.4, 5.59, 7.49], [1.68, 6.25, 0.08], [0.32, 5.71, 4.54], [5.73, 9.3, 9.54], [0.77, 4.23, 9.31], [6.15, 3.95, 9.5], [2.42, 5.75, 2.84], [6.88, 5.97, 1.25], [4.16, 7.54, 7.17], [4.34, 2.47, 2.14], [2.27, 3.4, 1.02], [7.01, 3.44, 1.9], [5.64, 10.26, 1.98], [9.61, 10.04, 3.11], [7.59, 1.34, 9.79], [2.87, 7.13, 4.92], [3.9, 5.11, 0.79], [8.1, 9.72, 0.67], [9.69, 7.07, 0.89], [8.16, 6.84, 9.15], [9.85, 2.15, 9.29], [9.54, 5.33, 7.8], [9.04, 8.11, 6.68], [1.89, 4.33, 6.33], [7.61, 9.88, 5.16], [8.06, 2.99, 7.71], [0.96, 2.0, 7.26], [9.21, 3.46, 3.29], [7.52, 1.32, 3.15], [5.21, 2.82, 7.17], [2.55, 9.76, 3.54], [0.08, 4.75, 1.55], [5.2, 1.59, 10.03], [9.91, 3.41, 5.82], [0.4, 7.94, 2.99], [3.33, 5.21, 8.46], [9.75, 1.75, 1.38], [7.97, 5.64, 5.73], [4.37, 5.07, 6.22], [6.35, 0.63, 7.39], [4.96, 4.43, 3.56]], "Ti": [[6.85, 5.59, 9.79], [6.34, 0.16, 0.3], [9.82, 3.4, 7.76], [3.46, 4.11, 2.53], [9.35, 1.58, 3.13], [9.28, 0.44, 9.88], [4.52, 9.17, 8.15], [1.37, 2.56, 5.47], [6.51, 10.15, 3.74], [6.54, 2.43, 8.59], [4.42, 7.87, 5.34], [2.07, 5.44, 4.8], [9.31, 8.7, 1.76], [7.61, 9.62, 6.94], [3.88, 6.92, 0.45], [1.51, 8.51, 9.91], [3.78, 9.27, 2.3], [9.14, 4.71, 4.68], [10.01, 5.91, 9.58], [6.13, 4.97, 5.54], [8.4, 4.65, 1.8], [4.77, 1.1, 6.27], [6.02, 2.81, 3.24], [0.84, 9.56, 4.12], [0.96, 6.43, 1.94], [3.48, 3.66, 7.25], [8.05, 6.73, 7.29], [3.56, 1.83, 0.47], [6.55, 6.96, 2.84], [0.52, 2.87, 0.39]]}}, "density": {"method": "The volume that VASP's r²SCAN+rVV10 gave after the learned potential's quench.", "known_error": "It was 4% from the measured density (root mean square) in 45 oxide glasses and dense films.", "g_per_cm3": 3.89}, "thermal_conductivity": {"method": "Calculated by the harmonic theory of Allen and Feldman, in r²SCAN+rVV10 without spin, by our plane-wave PAW DFT code. That relaxed the cell's atoms again at its volume, to 0.003 eV/Å, and found its force constants by perturbation theory, at 500 eV and Γ. They were interpolated to 4×4×4 wavevectors, with the long-ranged forces of the Born charges. A mode's diffusivity sums its couplings to the others by the heat flux, and we gave that sum's delta function a Gaussian's standard deviation of 1.3 meV, which is four spacings of the lower half of the modes. The modes have Bose–Einstein statistics, and the structure is frozen at every temperature. Anharmonicity, the long free paths of sound waves, any electrons' heat and a film's interfaces are left out.", "known_error": "It usually reads low, and it failed its check on films. For about 55 bulk oxide glasses at room temperature, it gave a median 0.8 of the measured value, and 0.65 to 1.1 for eight in ten. About a quarter of those were measured as diffusivities, which we multiplied by our own heat capacities. For 19 oxide and nitride films the median was 0.8 too, but that range was 0.5 to 1.6, and it predicted the changes between one laboratory's films no better than assuming none. In–Zn and In–Ga–Zn oxides read 0.45 to 0.75, and no oxide of Hf or Zr could be checked. Other temperatures are nearly unchecked, and the cold values can be much lower still, as Si₃N₄'s was at 100 K.", "at_300_k_w_per_m_k": 1.28, "along_x_y_and_z_at_300_k_w_per_m_k": [1.31, 1.27, 1.26], "by_temperature_w_per_m_k": {"100 K": 0.552, "150 K": 0.825, "200 K": 1.03, "250 K": 1.18, "300 K": 1.28, "400 K": 1.41, "500 K": 1.49, "600 K": 1.54}}, "dielectric_response": {"method": "Perturbation theory in r²SCAN+rVV10 by our DFT code, on a shifted 2×2×2 mesh, with the ions' part from the harmonic modes at Γ. One soft mode can dominate that part in a cell.", "known_error": "These weren't themselves checked against measurements. In 356 oxide cells both constants were a median 2% above those of a method in VASP, whose static constant erred by about 25% against measured oxides. That one was 1.6 to 1.8 times too high for five of nine films with much La or Zr, and only 0.4 to 0.6 of the four highest measured constants, those of Nb₂O₅, SrTa₂O₆, LaLuO₃ and a bismuth borate.", "electronic_dielectric_constant": 5.49, "static_dielectric_constant": 32.8, "mean_born_charges_e": {"Al": 3.29, "O": -2.62, "Ti": 5.33}}, "run_times": ["r²SCAN+rVV10 relaxation, perturbation theory with a field and Allen–Feldman sums in our DFT code (100 atoms): 457 s on 16 vCPUs (AMD EPYC)."]}